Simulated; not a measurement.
{"formula": "Na2OsO4", "space_group": "P-62m", "property": "electronic permittivity and Born charges", "method": {"name": "HSE06 perturbation theory, with the ions held, on the structure from r²SCAN", "program": "dft", "known_error": "In our tests of HSE06 on 19 crystals without moments, the electronic permittivity was typically 2% from the measured one, and at worst 35% too low."}, "notes": ["The indices and the reflectance, at normal incidence, hold well below the gap and above the vibrations, and the polarisability is by Clausius and Mossotti's relation. A single permittivity is a mean over directions, and the single index and the reflectance follow from the mean electronic permittivity. The principal indices are listed lowest first, and the birefringence is their spread.", "Tensors have x along a and y in the plane of a and b, and a Born tensor is that of the atom at its site's listed position, with a row for each direction of the field. An element's sites are numbered in the structure's order.", "The values leave out spin–orbit coupling.", "The remaining notes are on the crystal's structure and ground state.", "A real form can lie above another if it is made at high pressure or temperature. DFT can also misrank two forms, as r²SCAN puts rutile above anatase, and hcp Co above bcc."], "caution": "Some of these results are doubtful; see the notes after them.", "values": {"electronic_permittivity": 3.94, "refractive_index": 1.98, "principal_refractive_indices": [1.817, 1.817, 2.283], "birefringence": 0.466, "reflectance_below_the_gap": 0.109, "electronic_polarisability_Å3_per_formula_unit": 9.71, "electronic_permittivity_tensor": [[3.3, 0, 0], [0, 3.3, 0], [0, 0, 5.21]], "born_charges_e": [{"site": "Na1", "mean": 1.22, "tensor": [[1.27, 0, 0], [0, 1.27, 0], [0, 0, 1.13]]}, {"site": "Na2", "mean": 1.23, "tensor": [[1.35, -0.29, 0], [0.29, 1.35, 0], [0, 0, 1.01]]}, {"site": "Na3", "mean": 1.15, "tensor": [[0.98, 0, 0], [0, 1.53, 0], [0, 0, 0.94]]}, {"site": "Os", "mean": 5.58, "tensor": [[2.58, 0, 0], [0, 5.08, 0], [0, 0, 9.07]]}, {"site": "O1", "mean": -2.15, "tensor": [[-1.6, 0, 0], [0, -0.92, 0], [0, 0, -3.92]]}, {"site": "O2", "mean": -2.11, "tensor": [[-1.73, 0, 0], [0, -0.89, 0], [0, 0, -3.69]]}, {"site": "O3", "mean": -1.85, "tensor": [[-2.46, 0.87, 0], [0.75, -1.37, 0], [0, 0, -1.73]]}]}, "structure": {"cell": {"a": 9.495, "c": 3.159}, "sites": [["Na", "1a", 0, 0, 0], ["Na", "2d", "1/3", "2/3", 0.5], ["Na", "3g", 0.3049, 0, 0.5], ["Os", "3f", 0.6703, 0, 0], ["O", "3g", 0.5425, 0, 0.5], ["O", "3g", 0.8064, 0, 0.5], ["O", "6j", 0.2159, 0.4325, 0]], "relaxed_in": "r²SCAN", "starting_structure": "a calculated one from the Materials Project"}, "ground_state": {"method": "r²SCAN", "program": "dft", "energy_above_hull_meV_per_atom": 10, "magnetic_order": "none"}, "notes_on_the_results": {"notes": ["Where the gap without exact exchange is narrow or closed, as it is here, HSE06's electronic permittivity can be far off.", "The structure's stability wasn't tested in HSE06. In r²SCAN a vibration at Γ is imaginary, at 134i cm⁻¹.", "The remaining notes are on the crystal's structure and ground state.", "The crystal lies 10 meV per atom above another structure of this formula, one built by analogy with a form of Na₂UO₄, in space group Pba2.", "At its size, the gap in r²SCAN is typically 20 to 40% too narrow, by our tests, and can be under half the real one."]}, "run_times": {"this_property": ["HSE06 single point (21 atoms, 63 k-points): 82 s on 16 vCPUs (Intel Xeon).", "HSE06 DFPT permittivity and Born charges with their ground state (21 atoms, 63 k-points, further k-points of its own for the field's response): 2.2 min on 32 vCPUs (Intel Xeon).", "Together these used 91 vCPU-minutes."]}}